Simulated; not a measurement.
{"formula": "ScZrCoGe2", "space_group": "C2/m", "property": "magnetic ground state among collinear orders", "method": {"name": "r²SCAN", "program": "dft", "known_error": "On metals of V to Ni other than oxides and halides in our tests, it told rightly whether a magnet has a net moment or is an antiferromagnet in 82 of 96, made strong magnets' net moments 14% too large on average, and gave moments to 13 of 22 that have no magnetic order. Its competing phases and elements may have used any of our builds. Put on one zero, their energies agreed within 0.13 meV per atom in nine of ten, but about one magnetic run in fifty ended in another state."}, "notes": ["The moments are spins alone, and a site's is that within a sphere whose radius is about 0.4 of its atom's shortest bond.", "r²SCAN puts the magnetic metals Cr, Fe and Co too low in energy beside many of their compounds, so one that has been made can seem unstable, most of all where that element is among its competing phases.", "Plain r²SCAN's moments in the antiferromagnetic metals that we tested were about right where the measured ones are large, but 1 to 2 μB too high where those are about 2 μB or less. Plain r²SCAN also gives moments, small or large, to many metals that have no magnetic order."], "caution": "Some of these results are doubtful; see the notes after them.", "structure": {"cell": {"a": 9.99, "b": 3.993, "c": 9.597, "beta": 118.36}, "sites": [["Sc", "4i", 0.0031, 0, 0.3299], ["Zr", "4i", 0.1834, 0, 0.0978], ["Co", "4i", 0.2771, 0, 0.6281], ["Ge", "4i", 0.3521, 0, 0.4257], ["Ge", "4i", 0.4832, 0, 0.1278]], "relaxed_in": "r²SCAN", "starting_structure": "a calculated one from the Open Quantum Materials Database"}, "values": {"magnetic_order": "antiferromagnetic", "kind_of_order_is_decided_in_this_method": true, "net_moment_μB_per_formula_unit": 0.0, "site_moments_μB": {"Co": [0.99, -0.99]}, "list_of_orders": [{"order": "spins opposed in none of the Co–Co pairs at 3.05 Å, all at 4.87 Å and none at 6.33 Å", "energy_meV_per_magnetic_atom": -5.3}, {"order": "the ground state's order (spins opposed in half of the Co–Co pairs at 3.05 Å, all at 4.87 Å and none at 6.33 Å)", "energy_meV_per_magnetic_atom": -3.3}, {"order": "parallel spins", "energy_meV_per_magnetic_atom": 0}, {"order": "spins opposed in none of the Co–Co pairs at 3.05 Å, all at 4.87 Å and all at 6.33 Å", "energy_meV_per_magnetic_atom": 2.9}, {"order": "spins opposed in all of the Co–Co pairs at 3.05 Å, none at 4.87 Å and none at 6.33 Å", "energy_meV_per_magnetic_atom": 38}]}, "ground_state": {"method": "r²SCAN", "program": "dft", "energy_above_hull_meV_per_atom": 5}, "notes_on_the_results": {"notes": ["By their coarse meshes of k-points, the list's energies can be several meV off.", "Spins are opposed in half of the Co–Co pairs at 3.01 Å and in all at 3.99 Å. The spins form (110) layers 1.6 to 2.0 Å apart, two up and two down.", "This is the lowest state found from 14 collinear starts. The list's distances and energies, per Co, are from rougher runs with fewer k-points, on the structure relaxed from parallel spins. With the two compared states relaxed and with the full k-points, this state lies 6.5 meV per Co below parallel spins. The order that is lowest in the list ends 1.4 meV per Co above this one. The list leaves out further states, from +3.6 up.", "In its magnetic order, a distortion strains the crystal by up to 0.2%, which is averaged out in the structure that is given."]}}